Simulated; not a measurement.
{"formula": "WS2", "space_group": "P6_3/mmc", "property": "point defect", "of": {"defect": "Ni on W's site"}, "method": {"name": "HSE06 supercell at one k-point, with the atoms relaxed from where r²SCAN+rVV10 left them after a search in PBEsol, and corrected for its size, with r²SCAN+rVV10's changes of energy in a larger supercell of 114 atoms", "program": "VASP 6.6.1, with our DFT code for the band gap and the permittivities, and pydefect 0.10.1 for the correction", "known_error": "Twelve levels of V to Ni in five semiconductors, none an oxide or halide, lay 0.2 eV too near the valence band on average and up to 0.75; those tests had no larger supercell and no relaxation in the hybrid."}, "notes": ["Charges from +2 to −4 were calculated, in a supercell of 54 atoms whose images lie 9.5 Å apart. There, at one mean-value k-point, away from Γ, VASP relaxed 42 defect structures with PBEsol, and then, with r²SCAN+rVV10, the best at each charge that the defect held. A relaxation stops, often at its first step in the second functional, once it is predicted to gain under 4 meV more in the first or 8 meV in the second, and that gain is counted. One that runs out of steps may have up to 50 meV left. The size correction (after Kumagai and Oba) uses a static permittivity of 5.4 to 13.3 by axis.", "Only the nearest neighbours are listed, so longer bonds may be left out.", "The remaining notes are on the crystal's structure and ground state.", "The gap in r²SCAN+rVV10 is typically 20 to 30% too narrow, by our tests."], "values": {"host_band_gap_eV": 1.59, "stable_charges": [0, -1, -2], "transition_levels": [{"charges": "0/-1", "above_valence_band_eV": 0.66, "below_conduction_band_eV": 0.92}, {"charges": "-1/-2", "above_valence_band_eV": 1.35, "below_conduction_band_eV": 0.23}], "capture_of_a_carrier": {"charge_before": 0, "captures": "electron", "zero_phonon_line_eV": 0.92, "relaxation_energy_eV": 0.08, "mean_phonon_energy_meV": null, "huang_rhys_factor": null, "classical_barrier_to_nonradiative_capture_eV": null, "emission_peak_if_radiative_eV": 0.85, "emission_width_at_300_K_eV": 0.15}}, "structure": {"cell": {"a": 3.17, "c": 12.492}, "sites": [["W", "2c", "1/3", "2/3", 0.25], ["S", "4f", "1/3", "2/3", 0.6249]], "relaxed_in": "r²SCAN+rVV10", "starting_structure": "a measured one from the Crystallography Open Database"}, "ground_state": {"method": "r²SCAN+rVV10", "program": "our DFT code", "energy_above_hull_meV_per_atom": 0, "magnetic_order": "none"}, "notes_on_the_results": {"notes": ["VASP then relaxed the perfect cell and seven of the defect's structures in HSE06, on the same lattice but without dispersion forces. The perfect cell's atoms moved by up to 0.02 Å, which gained 0.13 eV, and the defect's structures were given the same moves beforehand. The valence-band top is the perfect cell's highest level, moved by r²SCAN's step from its k-point to the true top. The gap of 1.59 eV is HSE06's by our DFT code on r²SCAN's structure, plus the 0.01 eV by which relaxing widened it at the cell's k-point. These values leave out spin–orbit coupling, which narrows the ground state's gap by 0.05 eV.", "With r²SCAN+rVV10, VASP also relaxed the states that are stable or nearly so in a larger supercell, of 114 atoms whose images lie 13.8 Å apart, and corrected them likewise. That changed their energies by +0.23 eV at +1, +0.16 eV at 0, +0.18 eV at −1, +0.13 eV at −2 and +0.26 eV at −3. HSE06 wasn't run in that cell, and its energies at those charges are given the same changes.", "As the Fermi level rises through the gap, the defect's charge goes from 0 to −1, then −2. (0/−1) lies 0.66 eV above the valence-band top and 0.92 eV below the conduction-band bottom. (−1/−2) lies 1.35 eV above the valence-band top and 0.23 eV below the conduction-band bottom. No positive state was found to be stable in the gap (though the crossing (+1/0) lies only 0.15 eV inside the valence band).", "Counting from the valence-band top, the study from r²SCAN+rVV10's energies, in HSE06's gap of 1.58 eV on r²SCAN's structure, has (0/−1) at 0.70 eV; (−1/−2) at 1.30 eV.", "At a charge of −2, it has 4 S at 2.19 Å, where W had 6 S at 2.40 Å, and lies 0.6 Å off the site. At a charge of −1, with one unpaired electron and 65% of the atoms' spin on three W, it has 5 S at 2.19 to 2.43 Å, where W had 6 S at 2.40 Å, and lies 0.6 Å off the site. At a charge of 0, it has 5 S at 2.20 to 2.43 Å, where W had 6 S at 2.40 Å, and lies 0.6 Å off the site.", "At a charge of −4 it can rearrange, but the best such structure that was found misses being stable by 0.60 eV where it comes nearest: it has 4 S at 2.18 to 2.21 Å, where W had 6 S at 2.40 Å, and lies 0.6 Å off the site.", "The defect's own relaxation in HSE06 gained 0.02 eV at +2, 0.02 eV at +1, 0.02 eV at 0, 0.02 eV at −1, 0.01 eV at −2, 0.02 eV at −3 and 0.06 eV at −4.", "At a charge of 0 the defect can capture an electron from the conduction-band bottom, which frees 0.92 eV. The atoms then move, by 1.5 amu^½ Å in mass-weighted distance, and give 0.08 eV to phonons, so the emission peaks at 0.85 eV. They relax too little within the cell for the phonons' energy to be told from noise, but by a classical estimate the band is 0.15 eV wide at half its height at 300 K. As it came, that energy is 27 meV, for a Huang–Rhys factor of 2.8, which is only for information. The two states' parabolas cross 2.4 eV up, which is the classical barrier to capture without light. Any error in HSE06's gap passes into these energies. This isn't the light of a transition within Ni's own d or f shells, which wasn't calculated. With so little relaxation the barrier can't be told from noise either. In our one test, HSE06 put the emission of C in GaN 0.6 eV too low.", "Where Ni has a partly filled d or f shell, its levels are less sure, since its starting structures and spins are r²SCAN's, and a hybrid too can misplace such a shell. That near the conduction-band bottom, and at so high a charge, (−1/−2) may not lie in the gap at all, given the error of the correction for the cell's size. Not every starting structure settled in the search for a distortion that traps a hole at a charge of −2, so a lower state at a charge of −1 may have been missed."]}, "run_times": {"this_property": ["Our DFT code, r²SCAN single point, 2 runs (6 atoms): 5 s (98 k-points) and 5 s (432 k-points) on 4 vCPUs (AMD EPYC).", "Our DFT code, r²SCAN single point with band energies, 4 runs (6 atoms): from 4 s (98 k-points, bands at 7 k-points) to 5 s (98 k-points, bands at 21 k-points) on 4 vCPUs (AMD EPYC), summing to 18 s.", "Our DFT code, HSE06 single point with band energies (6 atoms, 243 k-points, bands at 4 k-points): 33 s on 16 vCPUs (AMD EPYC).", "Our DFT code, r²SCAN DFPT Γ-point phonons, permittivity and Born charges with their ground state (6 atoms, 243 k-points, 243-point k-mesh for the density and further k-points of its own for the field's response): 18 s on 16 vCPUs (AMD EPYC).", "pydefect, finite-size charge corrections, 61 runs: 2 to 5 s each on 4 vCPUs, summing to 2.5 min.", "Its runs, timed or not, include those on the perfect crystal, and the semilocal search for the defect's structures."]}}